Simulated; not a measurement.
{"formula": "La3BO3N2", "space_group": "Pnma", "property": "orbital make-up of the electronic states", "method": {"name": "r²SCAN, with Löwdin's projections of the states", "program": "our DFT code", "known_error": "In our tests on 61 crystals, our DFT code and VASP agreed within 0.05 eV on a centre and 1 point on a share nine times in ten, but another choice of orbitals often changes a share by 10 to 60% of itself, and typically moves a centre by 0.1 eV, or by 0.3 for an early metal's d and 0.7 for a metal's p."}, "notes": ["Our DFT code projects the states on free atoms' orbitals, made orthogonal by Löwdin's method, and our own script averages over energy, so counts and shares are approximate.", "A shell's centre is the mean energy of the middle 80% of its filled states, over all its element's atoms, and its marks are the means around their 10% and 90% points. Its count includes its share of the bonds, so a formally empty shell has one too.", "What a shell has below the lowest energy that is counted, as in the 2s bands of N, O and F, is left out, so its count can be short.", "Energies are from the valence-band top, and states are counted down to −12 eV. A shell may have gaps between its marks, so its centre is a mean and needn't be a level. Weight in a distant band can pull a mark far out, and the centre too.", "The shares of the highest filled and the lowest empty state are means over any states that are degenerate with them. Those within 0.3 eV can differ, since a flatter band nearby can outweigh that state.", "The rest of the states lies in shells that aren't named, such as most elements' outer s, or in no orbital, as between the atoms. Most metals' empty p shells aren't projected on, so their neighbours' counts and shares take in part of that weight.", "The d shell of La is wide enough to take in part of the neighbours' states, so its weight in the filled states can be too high.", "The f shell of La is empty in the free atom, so its count is mixed in from other states, and its weight in the filled states depends much on the projection.", "r²SCAN puts the empty f levels of La too low, so their share of the lowest empty states can be too high.", "The remaining notes are on the crystal's structure and ground state.", "The gap in r²SCAN is typically 20 to 30% too narrow, by our tests."], "values": {"filled_shells": {"La 5d": {"electrons_per_atom": 1.2, "centre_eV": -2.75, "lower_mark_eV": -4.5, "upper_mark_eV": -0.9}, "La 4f": {"electrons_per_atom": 0.2, "centre_eV": -1.9, "lower_mark_eV": -3.7, "upper_mark_eV": -0.5}, "B 2p": {"electrons_per_atom": 1.1, "centre_eV": -4.05, "lower_mark_eV": -5.3, "upper_mark_eV": -1.9}, "O 2p": {"electrons_per_atom": 4.7, "centre_eV": -2.84, "lower_mark_eV": -5.1, "upper_mark_eV": -1.4}, "N 2p": {"electrons_per_atom": 4.0, "centre_eV": -1.92, "lower_mark_eV": -4.4, "upper_mark_eV": -0.4}}, "shares_within_0.3_eV_of_the_valence_band_top_percent": {"N 2p": 71, "O 2p": 10, "La 5d": 8, "La 4f": 7, "the rest": 4}, "shares_within_0.3_eV_of_the_conduction_band_bottom_percent": {"La 5d": 82, "N 2p": 6, "La 4f": 6, "O 2p": 2, "the rest": 3}, "shares_of_the_highest_filled_state_percent": {"N 2p": 73, "O 2p": 12, "La 4f": 8, "La 5d": 4, "the rest": 3}, "shares_of_the_lowest_empty_state_percent": {"La 5d": 85, "N 2p": 6, "La 4f": 4, "O 2p": 1, "the rest": 3}}, "structure": {"cell": {"a": 12.721, "b": 3.706, "c": 11.029}, "sites": [["La", "4c", 0.1146, 0.25, 0.1101], ["La", "4c", 0.1275, 0.25, 0.7253], ["La", "4c", 0.3844, 0.25, 0.9172], ["B", "4c", 0.2902, 0.25, 0.4181], ["O", "4c", 0.4032, 0.25, 0.4211], ["O", "4c", 0.4464, 0.25, 0.7102], ["O", "4c", 0.4668, 0.25, 0.1102], ["N", "4c", 0.2329, 0.25, 0.5319], ["N", "4c", 0.2384, 0.25, 0.3002]], "relaxed_in": "r²SCAN", "starting_structure": "a calculated one from the Materials Project"}, "ground_state": {"method": "r²SCAN", "program": "our DFT code", "energy_above_hull_meV_per_atom": 7, "magnetic_order": "none"}, "run_times": {"this_property": ["Our DFT code, r²SCAN single point with density of states (36 atoms, 63 k-points, 375-point k-mesh for the density of states): 77 s on 16 vCPUs (AMD EPYC)."]}}